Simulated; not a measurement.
{"subject": "A step of wet etching: the Si–Si bond of SiH₃–SiH₃, attacked in water by H₂O₂, as an oxidant, with 3 further water molecules", "context": "The cluster is a free molecule that stands for one site of silicon, with no lattice to hold it. The etchant is met in peroxide baths. Clusters and etchants are crossed systematically, so this needn't be a workable etch, and one step's rate isn't a film's etch rate.", "cluster_smiles": "[SiH3:1][SiH3:2]", "etchant_smiles": "[OH:3][OH:4]", "numbered_atoms": "1 is the centre, 2 leaves it, and 3 or an atom like it attacks, and parts from 4. Protons on N, O, S and halogens are free to move, so the names are of the starting forms.", "total_charge": 0, "method": {"search": "A learned potential (OrbMol-v2), with a correction for the solvent that we fitted to DFT, searched at random for the complexes, intermediates and saddles, with protons passing directly or by way of the other molecules. It kept only paths on which the named etchant breaks the named bond, though a water may bind the centre too, and which leave the cluster's other bonds whole. So an attack by another of the molecules, on another bond or on a capping group may be faster. Most of that search ran on a quicker network that we taught to copy the potential, which then refined the lowest. All structures are closed shells, so no path by way of radicals, or of the solid's own electrons and holes, was searched.", "structures_and_vibrations": "B3LYP-D4 in PySCF, in a C-PCM continuum of water with SMD's radii (but at least 2 Å for metals), then converged the lowest candidates, followed each saddle downhill to both its ends by relaxations in short steps, and gave the vibrations, by differences of its forces. Its basis is def2-SVP on H to F, and def2-TZVP on heavier atoms without the main groups' f functions, with diffuse functions on N, chalcogens and halogens. Every structure, vibration and energy here is from DFT or beyond. ", "energies": "Final energies are single points by PySCF, in the def2-TZVPD basis with density fitting, in SMD's continuum of water at 25 °C, with SMD18's radii for Br and I and at least 2 Å for each metal. Elements past Kr have def2's scalar-relativistic core potentials, and there is no other relativity, no spin–orbit coupling and no counterpoise correction. The second continuum is C-PCM, with 1.2 times the van der Waals radii (1.32 Å for H, and at least 2.4 Å for metals) and no surface tensions. The values in a vacuum are on the same structures. There most ions with two or more negative charges don't bind their last electrons, which only the basis holds in. CCSD(T) is a composite estimate of its basis limit in a vacuum, with ωB97M-V's solvation energy added: Hartree–Fock in quadruple zeta, MP2's correlation extrapolated from triple and quadruple zeta (both by PySCF), and Psi4's DLPNO-CCSD(T) less its local MP2 in triple zeta, with its normal cut-offs, but for a tight one on pairs and looser ones on triples. The bases are jun-cc-pV(n+d)Z for H, B to F and Al to Cl, cc-pwCVnZ for the d block, and aug-cc-pwCVnZ less its highest diffuse shell for the heavier p block, with core potentials from Cu on. The d block's outer cores and the heavier p block's d shells are correlated, and other cores are frozen. On 14 small reactions of ours, the local approximation was 0.014 eV (0.6% of their mean size) from canonical CCSD(T) on average, and at most 0.04 eV (3%), and bound every complex a little too weakly.", "charges_and_bond_orders": "Charges, Wiberg's bond orders (both in intrinsic atomic orbitals) and frontier levels are ωB97M-V's in SMD. Atoms are numbered by their lines in that point's own structure, and angles are in degrees.", "free_energies": "A free energy adds to each method's energy the zero-point and thermal terms of a rigid rotor and harmonic oscillator, with Grimme's free-rotor entropy for soft modes, at 1 mol/L. Each state is the lowest arrangement that was found for it, with no symmetry number or entropy of conformers, so values are for one bond. Changes of conformer and of hydrogen bonds, the moves of protons away from an intermediate's centre or within the reactants' and products' complexes, and a metal's uptake of water are all taken to be fast.", "barriers_and_rates": "The barrier is the largest rise in free energy along the path, from the separate reactants, their complex, or any intermediate that is reached before that rise's top. B3LYP-D4, with estimated thermal terms, judges which minima off the path are so reached. But where such a minimum seemed deep enough to raise the barrier, and its way in lay within about 30 kJ/mol of that top, ωB97M-V at 25 °C settles it for all methods. Every method's barrier is along the path that is lowest by ωB97M-V, which needn't be its own lowest. Rates are Eyring's, with no tunnelling or recrossing. The continuum is that of pure water at 25 °C at every temperature, which is a rough stand-in for a hot or concentrated bath, and its own entropy is counted in the energy. Bringing molecules together costs a gas's entropy here, so a barrier from the separate reactants probably grows too fast with temperature, by roughly 15 kJ/mol in 100 K, and these rates give no reliable activation energy."}, "known_errors": "These calculations missed their check against measurements, in every method. On 31 measured rates of molecules in water, ωB97M-V's barriers are 13 kJ/mol (17%) off on average, which is over a hundredfold in rate. It orders 49 of 53 clearly different pairs of molecules' rates rightly, but its differences are about as far off as the measured ones are large. Against 19 etch rates of Si, Ge and their compounds, each taken as one site's barrier, it's 27 kJ/mol (30%) off, and orders only 16 of 21 clear pairs rightly, so it doesn't predict selectivities. Its 22 activation energies are 30 kJ/mol (51%) too low on average. No molecule tested an oxidation, fluoride's attack on Si, or any bond of Si or Ge but Si–O, and nothing tested HfO₂, ZrO₂, a low-k film or any III–V compound but AlN. For Si–Si and Si–H bonds, ωB97M-V's barriers are 4 kJ/mol (5%) off on average against five etch rates of silicon, in baths with no oxidant. In our oxidations by peroxides, ωB97M-V is on average 14 kJ/mol (about 12% of the barrier) above CCSD(T) at 100 highest saddles whose O–O is over 1.7 Å, by up to 49, but on average level with it at 292 shorter ones. So a barrier with a long O–O is probably too high, and its choice between two mechanisms with unlike O–O lengths is unreliable. The products' complex is the lowest oxidised form that was found, which may lie further steps beyond the last saddle. In our own tests, three new searches in place of the one, with an earlier and less thorough way of following them up, moved 102 barriers by 4 kJ/mol (6%) on average, 13 of them by over 10, and by at most 26. Converging and vibrating the structures again in a triple-zeta basis on every atom moved 21 smaller cases' barriers by 1.2 kJ/mol (1.4%) on average, and by at most 4. The forces leave out the grid's response. Adding it, on a finer grid, moved 34 structures' free energies by 0.3 kJ/mol on average (0.4% of a typical barrier), and by at most 3.", "separate_reactants": {"about": "The zero of every level is the cluster alone at 1 mol/L, and the etchant together with its waters at 1 mol/L, each in the continuum.", "cluster": {"centre": "Si1", "centre's_charge": 0.39, "centre's_neighbours": [{"atoms": "Si1–Si2", "group": "SiH₃, which leaves", "length_ang": 2.348, "bond_order": 1.01, "charge": 0.39}, {"atoms": "Si1–H3", "group": "H", "length_ang": 1.487, "bond_order": 0.96, "charge": -0.13, "angle_from_the_leaving_atom": 110}, {"atoms": "Si1–H4", "group": "H", "length_ang": 1.487, "bond_order": 0.96, "charge": -0.13, "angle_from_the_leaving_atom": 110}, {"atoms": "Si1–H5", "group": "H", "length_ang": 1.487, "bond_order": 0.96, "charge": -0.13, "angle_from_the_leaving_atom": 110}], "highest_filled_eV": -10.248, "lowest_empty_eV": 1.155}, "etchant_with_its_waters": {"molecules": "H₂O₂ + 3 H₂O", "highest_filled_eV": -10.452}}, "mechanism": "oxidation in several steps", "lowest_path_found": [{"point": "the reactants' complex", "molecules": "Si₂H₆ + H₂O₂ + 3 H₂O", "free_energy_at_25_C_kJ_per_mol": {"ωB97M-V": 27.5, "PBE0-D3(BJ)": 27.6, "r²SCAN-D4": 27.0, "LC-ωPBE-D3(BJ)": 27.8, "CCSD(T)": 28.9, "ωB97M-V in C-PCM": 31.1}, "energy_without_thermal_terms_by_ωB97M-V_kJ_per_mol": -14.3, "centre": "Si1", "centre's_charge": 0.39, "centre's_neighbours": [{"atoms": "Si1–Si2", "group": "SiH₃, which leaves", "length_ang": 2.348, "bond_order": 1.01, "charge": 0.39}, {"atoms": "Si1–H8", "group": "H", "length_ang": 1.485, "bond_order": 0.96, "charge": -0.13, "angle_from_the_leaving_atom": 111}, {"atoms": "Si1–H9", "group": "H", "length_ang": 1.487, "bond_order": 0.96, "charge": -0.13, "angle_from_the_leaving_atom": 110}, {"atoms": "Si1–H10", "group": "H", "length_ang": 1.488, "bond_order": 0.96, "charge": -0.13, "angle_from_the_leaving_atom": 110}]}, {"point": "saddle 1", "what": "Between the two ends of its descents, Si1–O4 forms, H16 moves from O5 to O6 and H17 moves from O4 to O5.", "unstable_mode_per_cm": "248i", "that_mode_mostly_changes": ["O5–H16", "O6–H16"], "free_energy_at_25_C_kJ_per_mol": {"ωB97M-V": 106.0, "PBE0-D3(BJ)": 97.3, "r²SCAN-D4": 86.6, "LC-ωPBE-D3(BJ)": 105.8, "CCSD(T)": 120.9, "ωB97M-V in C-PCM": 112.1}, "energy_without_thermal_terms_by_ωB97M-V_kJ_per_mol": 61.0, "centre": "Si1", "centre's_charge": 0.47, "centre's_neighbours": [{"atoms": "Si1–Si2", "group": "SiH₃, which leaves", "length_ang": 2.346, "bond_order": 0.99, "charge": 0.35}, {"atoms": "Si1–O4", "group": "O(O)", "length_ang": 2.128, "bond_order": 0.23, "charge": -0.5, "hydrogen_bonds_accepted": 2, "angle_from_the_leaving_atom": 90}, {"atoms": "Si1–H8", "group": "H", "length_ang": 1.493, "bond_order": 0.92, "charge": -0.17, "angle_from_the_leaving_atom": 117}, {"atoms": "Si1–H9", "group": "H", "length_ang": 1.539, "bond_order": 0.83, "charge": -0.24, "angle_from_the_leaving_atom": 95}, {"atoms": "Si1–H10", "group": "H", "length_ang": 1.492, "bond_order": 0.91, "charge": -0.17, "angle_from_the_leaving_atom": 119}], "other_changing_bonds": [{"atoms": "O4–H17", "length_ang": 1.545, "bond_order": 0.19}, {"atoms": "O5–H16", "length_ang": 1.314, "bond_order": 0.33}, {"atoms": "O5–H17", "length_ang": 1.028, "bond_order": 0.66}, {"atoms": "O6–H16", "length_ang": 1.127, "bond_order": 0.51}]}, {"point": "intermediate 1", "what": "an adduct", "molecules": "Si₂H₇O₂⁻ + H₃O⁺ + 2 H₂O", "free_energy_at_25_C_kJ_per_mol": {"ωB97M-V": 106.0, "PBE0-D3(BJ)": 97.9, "r²SCAN-D4": 87.5, "LC-ωPBE-D3(BJ)": 106.4, "CCSD(T)": 120.6, "ωB97M-V in C-PCM": 112.6}, "energy_without_thermal_terms_by_ωB97M-V_kJ_per_mol": 59.8, "centre": "Si1", "centre's_charge": 0.48, "centre's_neighbours": [{"atoms": "Si1–Si2", "group": "SiH₃, which leaves", "length_ang": 2.347, "bond_order": 0.99, "charge": 0.35}, {"atoms": "Si1–O4", "group": "O(O)", "length_ang": 2.096, "bond_order": 0.25, "charge": -0.5, "hydrogen_bonds_accepted": 2, "angle_from_the_leaving_atom": 90}, {"atoms": "Si1–H8", "group": "H", "length_ang": 1.495, "bond_order": 0.92, "charge": -0.17, "angle_from_the_leaving_atom": 117}, {"atoms": "Si1–H9", "group": "H", "length_ang": 1.542, "bond_order": 0.82, "charge": -0.25, "angle_from_the_leaving_atom": 94}, {"atoms": "Si1–H10", "group": "H", "length_ang": 1.494, "bond_order": 0.91, "charge": -0.17, "angle_from_the_leaving_atom": 119}]}, {"point": "saddle 2", "what": "Between the two ends of its descents, Si2–O3 forms, Si1–Si2 breaks, O3–O4 breaks and H18 moves from O6 to O4.", "unstable_mode_per_cm": "553i", "that_mode_mostly_changes": ["O3–O4", "O4–H18", "Si2–O3"], "free_energy_at_25_C_kJ_per_mol": {"ωB97M-V": 137.9, "PBE0-D3(BJ)": 122.2, "r²SCAN-D4": 89.6, "LC-ωPBE-D3(BJ)": 157.5, "CCSD(T)": 143.1, "ωB97M-V in C-PCM": 144.6}, "energy_without_thermal_terms_by_ωB97M-V_kJ_per_mol": 90.5, "centre": "Si1", "centre's_charge": 0.64, "centre's_neighbours": [{"atoms": "Si1–Si2", "group": "SiH₃, which leaves", "length_ang": 2.44, "bond_order": 0.75, "charge": 0.32}, {"atoms": "Si1–O3", "group": "O(O)", "length_ang": 1.812, "bond_order": 0.45, "charge": -0.57, "hydrogen_bonds_accepted": 1, "angle_from_the_leaving_atom": 74}, {"atoms": "Si1–H8", "group": "H", "length_ang": 1.495, "bond_order": 0.91, "charge": -0.19, "angle_from_the_leaving_atom": 123}, {"atoms": "Si1–H9", "group": "H", "length_ang": 1.549, "bond_order": 0.78, "charge": -0.26, "angle_from_the_leaving_atom": 84}, {"atoms": "Si1–H10", "group": "H", "length_ang": 1.497, "bond_order": 0.91, "charge": -0.19, "angle_from_the_leaving_atom": 125}], "other_changing_bonds": [{"atoms": "Si2–O3", "length_ang": 2.598, "bond_order": 0.17}, {"atoms": "O3–O4", "length_ang": 1.629, "bond_order": 0.79}, {"atoms": "O4–H18", "length_ang": 1.395, "bond_order": 0.26}, {"atoms": "O6–H18", "length_ang": 1.079, "bond_order": 0.57}]}, {"point": "the products' complex", "molecules": "Si₂H₆O + 4 H₂O", "free_energy_at_25_C_kJ_per_mol": {"ωB97M-V": -474.6, "PBE0-D3(BJ)": -449.6, "r²SCAN-D4": -463.0, "LC-ωPBE-D3(BJ)": -463.4, "CCSD(T)": -479.5, "ωB97M-V in C-PCM": -474.7}, "energy_without_thermal_terms_by_ωB97M-V_kJ_per_mol": -527.6, "centre": "Si1", "centre's_charge": 1.02, "centre's_neighbours": [{"atoms": "Si1–Si2", "group": "SiH₃(O), which leaves", "length_ang": 3.117, "bond_order": 0, "charge": 1.02}, {"atoms": "Si1–O4", "group": "O(Si)", "length_ang": 1.657, "bond_order": 0.71, "charge": -1.01, "hydrogen_bonds_accepted": 1}, {"atoms": "Si1–H8", "group": "H", "length_ang": 1.483, "bond_order": 0.92, "charge": -0.17}, {"atoms": "Si1–H9", "group": "H", "length_ang": 1.478, "bond_order": 0.93, "charge": -0.16}, {"atoms": "Si1–H10", "group": "H", "length_ang": 1.482, "bond_order": 0.91, "charge": -0.18}]}], "barrier": {"at_25_C_kJ_per_mol": {"ωB97M-V": 137.9, "PBE0-D3(BJ)": 122.2, "r²SCAN-D4": 89.6, "LC-ωPBE-D3(BJ)": 157.5, "CCSD(T)": 143.1, "ωB97M-V in C-PCM": 144.6}, "range_over_the_methods_kJ_per_mol": 67.9, "that_range_as_percent_of_ωB97M-V's_barrier": 49, "by_ωB97M-V_it_runs": "from the separate reactants to saddle 2", "its_parts_by_ωB97M-V_kJ_per_mol": {"energy_in_a_vacuum": 92.6, "the_continuum": -2.1, "zero_point_energy": -2.0, "thermal_enthalpy": -3.0, "minus_T_times_entropy": 52.4}, "the_same_rise_by_the_structures'_B3LYP-D4_kJ_per_mol": 131.9}, "rates": [{"celsius": 25, "barrier_by_ωB97M-V_kJ_per_mol": 137.9, "log10_of_the_rate_per_second_with_1_mol_per_L_of_etchant": {"ωB97M-V": -11.4, "PBE0-D3(BJ)": -8.6, "r²SCAN-D4": -2.9, "LC-ωPBE-D3(BJ)": -14.8, "CCSD(T)": -12.3, "ωB97M-V in C-PCM": -12.5}, "log10_of_the_dilute_rate_constant_from_the_separate_reactants_by_ωB97M-V_L_per_mol_s": -11.4}, {"celsius": 80, "barrier_by_ωB97M-V_kJ_per_mol": 148.0, "log10_of_the_rate_per_second_with_1_mol_per_L_of_etchant": {"ωB97M-V": -9.0, "PBE0-D3(BJ)": -6.7, "r²SCAN-D4": -1.9, "LC-ωPBE-D3(BJ)": -11.9, "CCSD(T)": -9.8, "ωB97M-V in C-PCM": -10.0}}], "another_path": {"mechanism": "oxidation in several steps", "points": ["the reactants' complex", {"point": "saddle 3", "what": "Between the two ends of its descents, Si2–O4 forms.", "unstable_mode_per_cm": "84i", "that_mode_mostly_changes": ["Si2–O4"], "free_energy_at_25_C_kJ_per_mol": {"ωB97M-V": 121.5, "PBE0-D3(BJ)": 115.7, "r²SCAN-D4": 105.3, "LC-ωPBE-D3(BJ)": 123.8, "CCSD(T)": 136.0, "ωB97M-V in C-PCM": 129.6}, "energy_without_thermal_terms_by_ωB97M-V_kJ_per_mol": 72.9, "centre": "Si1", "centre's_charge": 0.37, "centre's_neighbours": [{"atoms": "Si1–Si2", "group": "SiH₃(O), which leaves", "length_ang": 2.349, "bond_order": 0.98, "charge": 0.45}, {"atoms": "Si1–H8", "group": "H", "length_ang": 1.492, "bond_order": 0.95, "charge": -0.15, "angle_from_the_leaving_atom": 111}, {"atoms": "Si1–H9", "group": "H", "length_ang": 1.487, "bond_order": 0.96, "charge": -0.14, "angle_from_the_leaving_atom": 114}, {"atoms": "Si1–H10", "group": "H", "length_ang": 1.491, "bond_order": 0.96, "charge": -0.14, "angle_from_the_leaving_atom": 110}], "other_changing_bonds": [{"atoms": "Si2–O4", "length_ang": 2.328, "bond_order": 0.16}]}, {"point": "intermediate 2", "what": "an intermediate with the bond whole", "molecules": "Si₂H₇O₂⁻ + H₃O⁺ + 2 H₂O", "free_energy_at_25_C_kJ_per_mol": {"ωB97M-V": 107.2, "PBE0-D3(BJ)": 98.9, "r²SCAN-D4": 88.7, "LC-ωPBE-D3(BJ)": 107.4, "CCSD(T)": 121.7, "ωB97M-V in C-PCM": 114.0}, "energy_without_thermal_terms_by_ωB97M-V_kJ_per_mol": 60.0, "centre": "Si1", "centre's_charge": 0.35, "centre's_neighbours": [{"atoms": "Si1–Si2", "group": "SiH₃(O), which leaves", "length_ang": 2.347, "bond_order": 0.99, "charge": 0.48}, {"atoms": "Si1–H8", "group": "H", "length_ang": 1.488, "bond_order": 0.95, "charge": -0.15, "angle_from_the_leaving_atom": 117}, {"atoms": "Si1–H9", "group": "H", "length_ang": 1.493, "bond_order": 0.96, "charge": -0.14, "angle_from_the_leaving_atom": 109}, {"atoms": "Si1–H10", "group": "H", "length_ang": 1.493, "bond_order": 0.96, "charge": -0.14, "angle_from_the_leaving_atom": 110}]}, {"point": "saddle 4", "what": "Between the two ends of its descents, Si1–O4 forms, Si1–Si2 breaks, O3–O4 breaks and H17 moves from O5 to O3.", "unstable_mode_per_cm": "534i", "that_mode_mostly_changes": ["O3–O4", "Si1–O4", "O3–H17"], "free_energy_at_25_C_kJ_per_mol": {"ωB97M-V": 139.5, "PBE0-D3(BJ)": 123.3, "r²SCAN-D4": 91.2, "LC-ωPBE-D3(BJ)": 158.4, "CCSD(T)": 145.3, "ωB97M-V in C-PCM": 146.2}, "energy_without_thermal_terms_by_ωB97M-V_kJ_per_mol": 92.3, "centre": "Si1", "centre's_charge": 0.33, "centre's_neighbours": [{"atoms": "Si1–Si2", "group": "SiH₃(O), which leaves", "length_ang": 2.434, "bond_order": 0.76, "charge": 0.64}, {"atoms": "Si1–O4", "group": "O(O)(Si)", "length_ang": 2.591, "bond_order": 0.16, "charge": -0.57, "hydrogen_bonds_accepted": 1, "angle_from_the_leaving_atom": 42}, {"atoms": "Si1–H8", "group": "H", "length_ang": 1.494, "bond_order": 0.95, "charge": -0.14, "angle_from_the_leaving_atom": 104}, {"atoms": "Si1–H9", "group": "H", "length_ang": 1.49, "bond_order": 0.94, "charge": -0.15, "angle_from_the_leaving_atom": 126}, {"atoms": "Si1–H10", "group": "H", "length_ang": 1.494, "bond_order": 0.94, "charge": -0.15, "angle_from_the_leaving_atom": 105}], "other_changing_bonds": [{"atoms": "Si2–O4", "length_ang": 1.815, "bond_order": 0.45}, {"atoms": "O3–O4", "length_ang": 1.631, "bond_order": 0.79}, {"atoms": "O3–H17", "length_ang": 1.422, "bond_order": 0.25}, {"atoms": "O5–H17", "length_ang": 1.068, "bond_order": 0.58}]}, "the products' complex"], "barrier_at_25_C_kJ_per_mol": {"ωB97M-V": 139.5, "PBE0-D3(BJ)": 123.3, "r²SCAN-D4": 105.3, "LC-ωPBE-D3(BJ)": 158.4, "CCSD(T)": 145.3, "ωB97M-V in C-PCM": 146.2}}, "net_reaction": {"about": "That bond's reaction with the neutral reagent, between separate molecules in the continuum with no explicit water, each at 1 mol/L but for water, which is pure. The path's own products may differ from these, as by taking up water. Against eight measured equilibria, ωB97M-V's net reactions are 28 kJ/mol (109%) too favourable for the four in which HF replaces a borate's OH, and 6 (47%) off on average for the rest.", "smiles": "OO + [SiH3][SiH3] >> O + [SiH3]O[SiH3]", "free_energy_at_25_C_kJ_per_mol": {"ωB97M-V": -502.7, "PBE0-D3(BJ)": -475.6, "r²SCAN-D4": -489.2, "LC-ωPBE-D3(BJ)": -490.9, "CCSD(T)": -512.1, "ωB97M-V in C-PCM": -504.9}, "energy_without_thermal_terms_by_ωB97M-V_kJ_per_mol": -517.6}, "other_saddles_or_held_points": {"about": "These are the structures' own B3LYP-D4 energies, with no thermal terms, above the reactants' complex. None is on the paths above.", "list": [{"between": ["the reactants' complex", "the products' complex"], "is_a_saddle": true, "energy_kJ_per_mol": 95.0, "changing_bonds_ang": ["Si–Si 2.45", "Si–O 2.55", "Si–O 1.80", "O–O 1.65", "O–H 1.45", "O–H 1.06", "O–H 1.07", "O–H 1.41"]}]}, "starts_in_the_search": 7962, "series": ["Si–SiH₃, with H or SiH₃ on the centre, in which what changes is the number of SiH₃ groups on the centre", "Si–SiH₃, with H or OH on the centre, in which what changes is the number of OH groups on the centre", "Si–SiH₃, with H or F on the centre, in which what changes is the number of F groups on the centre", "MH₃–M′H₃, in which what changes is the elements M and M′", "Si–SiH₃, with H or NH₂ on the centre, in which what changes is the number of NH₂ groups on the centre", "SiH₃–SiH₃ with each etchant"], "structures_ang": {"the separate cluster": ["Si 0.959 0.636 -0.232", "Si -0.959 -0.636 0.233", "H 0.786 1.385 -1.506", "H 1.211 1.614 0.860", "H 2.148 -0.247 -0.360", "H -1.225 -1.594 -0.873", "H -0.777 -1.407 1.492", "H -2.143 0.249 0.387"], "the reactants' complex": ["Si -2.507 -1.103 1.475", "Si -0.220 -1.628 1.541", "O -0.837 -0.481 -1.917", "O 0.174 -0.204 -2.910", "O 2.412 -0.315 -1.415", "O 1.827 1.852 0.231", "O -0.845 1.840 -0.549", "H -2.941 -0.739 0.102", "H -2.795 0.040 2.382", "H -3.309 -2.271 1.927", "H 0.115 -2.672 0.538", "H 0.128 -2.151 2.890", "H 0.611 -0.427 1.281", "H -0.904 0.387 -1.429", "H 1.912 1.670 1.181", "H 1.020 -0.301 -2.390", "H 2.456 -1.114 -0.867", "H 2.267 0.422 -0.778", "H 2.356 2.651 0.078", "H -1.014 2.614 -1.108", "H 0.093 1.931 -0.263"], "saddle 1": ["Si 1.677 -1.316 0.285", "Si 1.846 -1.158 -2.049", "O -1.239 -1.548 -0.423", "O -0.324 -0.599 0.183", "O -0.698 1.659 -0.974", "O -1.889 2.587 0.935", "O -1.590 0.431 2.243", "H 1.005 -2.528 0.844", "H 3.128 -1.783 0.492", "H 1.753 -0.067 1.098", "H 2.262 -2.470 -2.628", "H 2.926 -0.190 -2.402", "H 0.622 -0.727 -2.777", "H -1.081 -2.356 0.099", "H -1.263 1.557 -1.757", "H -1.355 2.237 0.007", "H -0.534 0.716 -0.600", "H -1.395 3.332 1.321", "H -1.791 1.778 1.578", "H -0.995 0.485 3.008", "H -1.066 -0.040 1.519"], "intermediate 1": ["Si 1.650 -1.309 0.292", "Si 1.845 -1.183 -2.043", "O -1.237 -1.557 -0.418", "O -0.320 -0.602 0.174", "O -0.691 1.699 -1.021", "O -1.902 2.566 0.981", "O -1.556 0.436 2.208", "H 0.991 -2.523 0.864", "H 3.105 -1.770 0.508", "H 1.734 -0.051 1.092", "H 2.295 -2.494 -2.599", "H 2.912 -0.200 -2.398", "H 0.624 -0.786 -2.796", "H -1.084 -2.358 0.118", "H -1.248 1.595 -1.808", "H -1.409 2.295 0.080", "H -0.532 0.767 -0.660", "H -1.419 3.311 1.380", "H -1.768 1.704 1.605", "H -0.954 0.503 2.966", "H -1.037 -0.043 1.475"], "saddle 2": ["Si -1.663 -1.135 1.569", "Si -1.562 1.299 1.717", "O -0.230 -0.624 0.586", "O 0.685 -1.819 -0.038", "O -0.542 0.564 -1.899", "O 2.766 -0.577 -0.530", "O 2.044 1.183 -2.169", "H -0.893 -2.032 2.485", "H -2.911 -0.984 2.474", "H -2.341 -1.890 0.469", "H -2.923 1.777 1.329", "H -0.587 2.188 1.026", "H -1.418 1.562 3.181", "H 3.418 -1.170 -0.944", "H 0.209 -2.007 -0.867", "H 2.523 0.177 -1.221", "H -1.190 1.284 -1.883", "H 1.869 -1.143 -0.335", "H 2.221 2.082 -1.848", "H -0.529 0.198 -0.981", "H 1.053 1.066 -2.121"], "the products' complex": ["Si -1.110 0.090 2.158", "Si 0.580 -2.235 0.952", "O -0.850 2.414 -0.988", "O -0.560 -1.037 1.075", "O 1.723 1.578 -0.455", "O -1.399 -0.222 -1.630", "O 1.289 -0.486 -2.233", "H -1.451 -0.578 3.437", "H -2.311 0.720 1.568", "H -0.061 1.110 2.394", "H 0.485 -3.126 2.134", "H 1.932 -1.633 0.893", "H 0.296 -2.991 -0.286", "H -1.298 2.758 -0.200", "H 0.305 -0.446 -2.148", "H 1.851 1.192 0.424", "H 0.071 2.203 -0.695", "H -1.309 -0.643 -0.756", "H 1.664 0.806 -1.070", "H -1.325 0.742 -1.427", "H 1.477 -0.218 -3.145"], "saddle 3": ["Si 0.473 1.751 -2.546", "Si -1.456 1.835 -1.208", "O -0.502 0.552 1.470", "O 0.014 0.594 0.102", "O 1.133 -0.864 2.757", "O -0.212 -1.888 -0.624", "O 1.042 -2.945 1.431", "H 0.150 2.010 -3.979", "H 1.188 0.449 -2.489", "H 1.437 2.808 -2.125", "H -2.372 2.693 -2.070", "H -1.404 2.670 0.022", "H -2.280 0.605 -1.090", "H -0.544 1.490 1.730", "H -1.157 -2.094 -0.688", "H 1.122 -1.799 2.212", "H 0.482 -0.217 2.259", "H -0.162 -0.905 -0.360", "H 2.030 -0.489 2.704", "H 0.498 -3.618 1.869", "H 0.519 -2.639 0.623"], "intermediate 2": ["Si -2.173 -0.285 2.084", "Si -0.891 -1.778 0.805", "O 1.253 0.160 1.520", "O 0.477 -0.254 0.367", "O 2.106 -0.484 -1.648", "O 1.153 1.552 -2.706", "O -0.398 1.924 -0.789", "H -1.660 1.107 2.198", "H -3.548 -0.195 1.508", "H -2.344 -0.805 3.473", "H -1.855 -2.964 1.006", "H 0.296 -2.401 1.467", "H -0.982 -1.716 -0.685", "H 1.588 -0.689 1.866", "H -0.133 1.097 -0.268", "H 1.521 -0.467 -0.815", "H 3.020 -0.380 -1.341", "H 1.654 0.690 -2.315", "H 0.453 1.797 -1.945", "H 1.798 2.279 -2.772", "H -1.335 1.812 -1.012"], "saddle 4": ["Si -1.620 -0.473 2.396", "Si -0.030 -1.669 0.996", "O -0.798 -0.865 -1.721", "O -1.041 -0.658 -0.122", "O 1.549 -0.257 -2.288", "O -0.502 2.052 -0.233", "O 2.017 1.876 -1.070", "H -2.464 -1.550 2.995", "H -2.552 0.602 1.954", "H -0.808 0.102 3.511", "H 0.426 -2.318 2.326", "H 1.294 -1.087 0.622", "H -0.307 -2.951 0.273", "H -1.414 -0.192 -2.060", "H 1.116 2.034 -0.666", "H 1.611 -0.102 -3.247", "H 0.535 -0.495 -2.053", "H -0.699 2.479 0.614", "H 1.799 0.643 -1.791", "H -0.730 1.097 -0.111", "H 2.621 1.732 -0.323"]}, "run_times": ["search by a learned potential (OrbMol-v2) plus a model of solvation, 2 runs (13 to 21 atoms): 121 to 1,102 s each on 16 vCPUs (AMD EPYC, Intel Xeon).", "convergence of saddles, with the descents to their ends, by B3LYP-D4 in C-PCM water, in PySCF, 5 runs (21 atoms): 199 to 592 s each on 8 vCPUs (AMD EPYC, Intel Xeon).", "relaxation of the lowest candidates by B3LYP-D4 in C-PCM water, in PySCF, 4 runs (21 atoms): 216 to 349 s each on 8 vCPUs (AMD EPYC, Intel Xeon).", "vibrations by B3LYP-D4 in C-PCM water, in PySCF, 8 runs (21 atoms): 284 to 384 s each on 16 vCPUs (AMD EPYC, Intel Xeon).", "search by a learned potential (OrbMol-v2) plus a model of solvation, 4 runs (3 to 9 atoms): 10 to 188 s each on 4 vCPUs (AMD EPYC, Intel Xeon).", "relaxation of the lowest candidates by B3LYP-D4 in C-PCM water, in PySCF, 5 runs (3 to 13 atoms): 16 to 130 s each on 4 vCPUs (AMD EPYC).", "vibrations by B3LYP-D4 in C-PCM water, in PySCF, 5 runs (3 to 13 atoms): 7 to 184 s each on 4 vCPUs (AMD EPYC, Intel Xeon).", "def2-TZVPD single points in PySCF, in four functionals in SMD water, and in ωB97M-V also in C-PCM and a vacuum, 13 runs (3 to 21 atoms): 18 to 384 s each on 4 vCPUs (AMD EPYC, Intel Xeon)."]}